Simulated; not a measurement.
{"formula": "Fe4Pt", "space_group": "I4/m", "property": "dilute substitutional solute", "of": {"solute": "S"}, "method": {"name": "r²SCAN supercell, relaxed in a fixed cell and corrected for its strain", "program": "dft", "known_error": "In pure non-magnetic metals, plain r²SCAN missed 22 measured heats of solution by 0.13 eV on average and up to 0.5, 32 changes of volume by 0.6 Å³ and up to 3.8, with transition metals' the worst, and 18 bindings with a vacancy by 0.07 eV and up to 0.2, and all three heats at saturation were 0.3 to 0.7 eV too high; no compound was checked; no magnet was checked in this functional."}, "notes": ["One atom of S took the place of one of Fe or Pt in a ferromagnetic supercell of 60 atoms that repeats every 9.3 Å, and the atoms were relaxed in the fixed cell. Each of two unlike sites was calculated.", "The values leave out spin–orbit coupling.", "The remaining notes are on the crystal's structure and ground state.", "r²SCAN puts the magnetic metals Cr, Fe and Co too low in energy beside many of their compounds, so one that has been made can seem unstable, most of all where that element is among its competing phases.", "r²SCAN can give a metal moments that are too large, or that the real one lacks, and can choose the wrong order."], "caution": "Some of these results are doubtful; see the notes after them.", "values": {"replaces": "Fe", "heat_of_solution_from_its_element_eV": 0.81, "chemical_potential_of_the_replaced_atom_for_that_heat_from_its_element_eV": -0.06, "heat_of_solution_at_saturation_eV": 1.84, "change_of_volume_Å3_per_solute_atom": 3.2}, "structure": {"cell": {"a": 6.597, "c": 2.901}, "sites": [["Fe", "8h", 0.1899, 0.3944, 0], ["Pt", "2a", 0, 0, 0]], "relaxed_in": "r²SCAN", "starting_structure": "a calculated one from the Alexandria database"}, "ground_state": {"method": "r²SCAN", "program": "dft", "energy_above_hull_meV_per_atom": 5, "magnetic_order": "ferromagnetic"}, "notes_on_the_results": {"notes": ["Its heat of solution on Fe is 0.81 eV, counted from orthorhombic S₈ (space group Fddd). That is for the growth of the host that favours the solute most, with a chemical potential, counted from the element at 0 K, of −0.06 eV for Fe, in equilibrium with solid Fe₃Pt from Alexandria and solid Fe₅Pt from Alexandria. The heat would be 0.82 eV on Pt, in the growth that favours each. At saturation the heat on Fe is 1.84 eV, with chemical potentials, counted from the elements at 0 K, of −1.04 eV for S and −0.06 eV for Fe, in equilibrium with solid Fe₃Pt from Alexandria, solid Fe₅Pt from Alexandria and solid FeS from the Materials Project. That heat depends on how stable solid Fe₃Pt and solid Fe₅Pt really are, for which only a predicted structure was used. The higher the heat at saturation, the less dissolves.", "With the S on Fe, relaxing moves the nearest atoms: 9 Fe by between 0.08 Å inwards and 0.05 Å outwards; 3 Pt by 0.08 Å outwards on average. The S ends 0.39 Å off the site, and as nearest neighbours has 9 Fe at 2.28 to 2.95 Å and 3 Pt at 2.94 to 2.97 Å. By the cell's stress and the host's bulk modulus, each atom of S would swell the crystal by 3.2 Å³, or 25% of a mean atom's volume. The S has next to no moment. It changes the crystal's net moment by −2.72 μB.", "On Pt the S would change the volume by +0.4 Å³, and has 12 Fe at 2.30 to 3.21 Å and 2 Pt at 3.07 Å.", "No site between the atoms was calculated. Each cell was relaxed again after the S had been pushed 0.3 Å off its place, so that no symmetry could hold it. That lowered the cell's energy by 0.04 eV for the lone S on Pt, and the results above are for that form. A lower form may still have been missed. Zero-point motion and the entropy of vibrations are left out."]}, "run_times": {"this_property": ["Choice of a supercell: 3 s on 16 vCPUs (AMD EPYC).", "r²SCAN single point, 6 runs (spin-polarised): from 41 s (5 atoms, 2,400 k-points) to 28 min (60 atoms, 200 k-points) on 16 vCPUs, summing to 45 min.", "r²SCAN relaxation in a fixed cell, 7 runs (60 atoms, 3×3×3 k-mesh, spin-polarised): from 67 s (6 steps) to 8.2 min (4 steps) on 16 vCPUs (Intel Xeon), summing to 35 min.", "Together these used 21 vCPU-hours.", "Its runs, timed or not, include those on the perfect crystal, but not any shared ones behind its elements' energies and its competing phases."]}}